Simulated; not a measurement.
{"material": "P3₁21 GeO₂(10-10) on Fm-3m Pd(111)", "what": "A dielectric film's permittivity, and the inverse capacitance of its ideal interface, calculated in r²SCAN+rVV10", "check_against_measurements": "The interface capacitance from this method failed its check against measurements, so it is only an ideal, abrupt interface's and shouldn't be taken for a real device's. On six measured capacitors it did worse than guessing, being about 60 m²/F too low for two of amorphous Al₂O₃, for which sapphire stood in, and from 7 too low to 9 too high for the others. The permittivities were far better than guessing, but also missed the bars that were set beforehand: the static one through a few crystals with soft modes, and the electronic one narrowly.", "cell": {"method": "Both lattices are from r²SCAN+rVV10 in VASP, and the electrode is strained to fit the film. This is the pair's smallest fit, whose faces needn't be those that would grow. The learned potential PET-MAD, with D3's dispersion, relaxed 32 placings and chose the endings and how the two lie. r²SCAN+rVV10 in our DFT code then relaxed the stack to 0.01 eV/Å, within any symmetry that it nearly had, and with the electrode's last 3 Å held where that potential left it. The DFT runs have no spin. It wasn't searched for unstable modes, and nothing tests whether the two would react.", "film": {"bulk_lattice_lengths_A": [4.927, 4.927, 5.651], "atoms": 45, "thickness_between_outer_atoms_A": 19.8, "plane_at_the_interface_before_relaxing": "2 O"}, "electrode": {"bulk_lattice_lengths_A": [3.897, 3.897, 3.897], "atoms": 20, "thickness_between_outer_atoms_A": 8.8, "plane_at_the_interface_before_relaxing": "4 Pd", "strain_in_the_plane": "+3.2% and +2.5%"}, "shortest_distance_across": "2.11 Å, from the electrode's Pd to the film's O"}, "definitions": "The permittivity is along the film's normal. For a film of thickness t, 1/C per area is t/(ε ε₀) plus this one interface's inverse capacitance, and a capacitor's other interface adds its own. t counts from where the film would begin if all its atoms had the density of its middle, and each Å by which that plane is moved into the film adds 11.29/ε m²/F. A negative value only means that the film acts thinner than t. The added oxide thickness is the same quantity in Å of SiO₂. The electrode's imperfect screening is included. A small part of that, the Fermi level's rise within its bands, was worked out from its levels outside the program. Here t counts from 1.08 Å above the electrode's highest atom. Our DFT code's own output counts t from the input's dielectric_boundary, midway between the two sides, and lacks that small part, so it prints another value.", "with_relaxed_ions": {"method": "r²SCAN+rVV10, on 5×5 k-points with 0.15 eV of Gaussian smearing. A charged sheet over the film draws in 3×10¹² electrons per cm², and the values come from a straight line through the potential's change in the film. The ions relax in its field, at 0 K, with the film free along its normal and in shear but clamped in its plane. Constant forces cancel those that the first relaxation left.", "program": "Our DFT code (PAW, 500 eV)", "known_error": "The permittivity was a median of 4% from measurements at room temperature, on 39 crystals, but four of the five measured above 30 came out 18 to 110% too high. The inverse capacitance failed its check, and in trials on about 40 stacks a thicker film, a tighter relaxation or an electrode's finer k-mesh moved it by up to 0.8 m²/F, but for one that then fell into another structure.", "errors_from_the_lines_bend_and_any_leak_alone": {"permittivity": 0.02, "inverse_capacitance_m2_per_F": 0.06}, "static_permittivity": 6.42, "inverse_interface_capacitance_m2_per_F": -1.1, "added_oxide_thickness_A": -0.4}, "with_frozen_ions": {"method": "r²SCAN+rVV10, on 5×5 k-points with 0.15 eV of Gaussian smearing. A charged sheet over the film draws in 3×10¹² electrons per cm², and the values come from a straight line through the potential's change in the film. The ions are frozen.", "program": "Our DFT code (PAW, 500 eV)", "known_error": "The permittivity was 5% too high on average, against 36 measured crystals. This inverse capacitance wasn't compared with measurements. A k-mesh twice as fine moved it by up to 0.3 m²/F on ten electrodes. VASP repeated it within 0.5 on five of the six stacks that had a value in both codes.", "errors_from_the_lines_bend_and_any_leak_alone": {"permittivity": 0.01, "inverse_capacitance_m2_per_F": 0.1}, "electronic_permittivity": 2.99, "inverse_interface_capacitance_m2_per_F": -3.1, "added_oxide_thickness_A": -1.1}, "bulk_crystal": {"method": "The dielectric response of the film's bulk crystal in r²SCAN+rVV10, along the film's normal, at 0 K and in a fixed cell", "program": "our DFT code", "known_error": "Against measurements, the electronic value was 5% too high on average (41 crystals). The static one was a median of 5% off (43), but up to 60% too high where a mode is soft, and over three times too high in rutile.", "pressure_at_this_lattice_GPa": -0.1, "static_permittivity": 6.02, "electronic_permittivity": 2.99}, "structure": {"about": "As relaxed above. The first 45 atoms are the film's.", "cell_in_the_plane_A": [[4.927, 0.0], [0.0, 5.651]], "symbols": "O Ge O O O Ge Ge O O O Ge O O O Ge Ge O O O Ge O O O Ge Ge O O O Ge O O O Ge Ge O O O Ge O O O Ge Ge O O Pd Pd Pd Pd Pd Pd Pd Pd Pd Pd Pd Pd Pd Pd Pd Pd Pd Pd Pd Pd", "positions_A": "3.53 0.50 36.10; 4.22 1.85 35.22; 4.05 3.33 36.12; 0.94 1.42 34.85; 1.79 4.38 34.72; 3.44 4.66 35.18; 0.98 5.63 33.81; 4.28 5.02 33.66; 3.52 2.26 33.67; 1.65 0.48 32.30; 2.72 1.88 32.18; 1.84 3.34 31.82; 3.85 1.45 30.92; 4.52 4.34 30.49; 1.25 3.85 30.26; 3.70 0.08 29.83; 2.07 5.21 29.54; 1.43 2.43 29.25; 4.32 0.60 28.28; 0.41 1.97 27.91; 4.36 3.37 27.55; 1.45 1.47 26.60; 2.07 4.33 26.24; 3.72 3.85 26.00; 1.26 0.08 25.56; 4.53 5.25 25.32; 3.91 2.46 24.95; 1.89 0.57 24.01; 2.87 1.97 23.64; 1.85 3.35 23.29; 3.89 1.50 22.31; 4.51 4.35 22.00; 1.23 3.86 21.75; 3.70 5.73 21.30; 2.04 5.26 21.09; 1.38 2.49 20.66; 4.34 0.55 19.75; 0.31 2.01 19.38; 4.12 3.34 19.11; 1.21 1.75 17.92; 2.01 4.70 17.97; 3.55 3.96 17.60; 1.28 0.28 16.93; 4.50 5.31 16.90; 3.36 2.79 16.30; 3.73 3.67 6.00; 4.55 2.25 8.19; 2.90 5.07 10.36; 3.76 3.67 12.49; 2.18 3.70 14.73; 3.73 0.84 6.00; 4.55 5.08 8.19; 2.90 2.24 10.37; 3.71 0.85 12.53; 2.07 0.81 14.78; 1.26 5.08 6.00; 2.09 3.66 8.19; 0.45 0.81 10.37; 1.28 5.03 12.56; 4.54 5.16 14.70; 1.26 2.25 6.00; 2.09 0.84 8.19; 0.45 3.65 10.34; 1.26 2.23 12.56; 4.69 2.35 14.73"}, "run_times": ["structure search with the learned potential PET-MAD and D3 (65 atoms): 334 s on 16 vCPUs (AMD EPYC).", "r²SCAN+rVV10 relaxation of the stack in our DFT code (65 atoms): 332 s on 16 vCPUs (AMD EPYC).", "r²SCAN+rVV10 gating of the stack with frozen ions in our DFT code (65 atoms): 325 s on 16 vCPUs (AMD EPYC).", "r²SCAN+rVV10 gating of the stack with relaxed ions in our DFT code (65 atoms): 1,818 s on 16 vCPUs (AMD EPYC).", "r²SCAN+rVV10 dielectric response of the bulk crystal in our DFT code (9 atoms): 50 s on 16 vCPUs (AMD EPYC)."]}